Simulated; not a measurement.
{"formula": "C24H14N2", "space_group": "P2_1", "property": "refractive index and optical absorption", "method": {"name": "r²SCAN+rVV10 by independent particles, moved to HSE06's gap, without excitons, local fields, phonons or spin–orbit coupling", "program": "dft", "known_error": "In our tests on three crystals of molecules or rare-gas atoms the refractive index was 6 to 9% too high, partly because their relaxed cells are denser than the measured ones."}, "notes": ["Local fields, which are strong in a molecule or a molecular ion, would lower the index most along its bonds, and can halve the birefringence.", "The onsets rest on HSE06's gap, which is too narrow in such crystals, and leave out excitons, which lower a real edge and so take back much of that error, or reverse it. In our two tests, that gap lay 0.3 and 0.4 eV above the measured edge of absorption.", "Coordinates of k are in the reciprocal axes of the conventional cell.", "The remaining notes are on the crystal's structure and ground state.", "In a crystal of molecules, the gap in r²SCAN+rVV10 was typically 35 to 45% narrower than by G₀W₀ in our tests."], "structure": {"cell": {"a": 9.665, "b": 5.789, "c": 14.508, "beta": 92.24}, "sites": [["C", "2a", 0.0001, 0, 0.0678], ["C", "2a", 0.0642, 0.891, 0.1262], ["C", "2a", 0.079, 0.5683, 0.5766], ["C", "2a", 0.0762, 0.5528, 0.226], ["C", "2a", 0.1006, 0.3538, 0.6177], ["C", "2a", 0.1355, 0.7536, 0.1932], ["C", "2a", 0.1441, 0.4163, 0.2927], ["C", "2a", 0.1828, 0.735, 0.5825], ["C", "2a", 0.2268, 0.3033, 0.6622], ["C", "2a", 0.2668, 0.9041, 0.9015], ["C", "2a", 0.2735, 0.4767, 0.3303], ["C", "2a", 0.2718, 0.8143, 0.2265], ["C", "2a", 0.3073, 0.6881, 0.6296], ["C", "2a", 0.3241, 0.7278, 0.8505], ["C", "2a", 0.331, 0.47, 0.6682], ["C", "2a", 0.3371, 0.3429, 0.4015], ["C", "2a", 0.3405, 0.676, 0.295], ["C", "2a", 0.3486, 0.0831, 0.9371], ["C", "2a", 0.3882, 0.2284, 0.4636], ["C", "2a", 0.4516, 0.4046, 0.1264], ["C", "2a", 0.4662, 0.7276, 0.8349], ["C", "2a", 0.4654, 0.0412, 0.2159], ["C", "2a", 0.4682, 0.4102, 0.7104], ["C", "2a", 0.4904, 0.082, 0.9234], ["H", "2a", 0.019, 0.1074, 0.4589], ["H", "2a", 0.0262, 0.0031, 0.7997], ["H", "2a", 0.0189, 0.2254, 0.6148], ["H", "2a", 0.0525, 0.5988, 0.9847], ["H", "2a", 0.0942, 0.2613, 0.3166], ["H", "2a", 0.1673, 0.9025, 0.5504], ["H", "2a", 0.1575, 0.9008, 0.9153], ["H", "2a", 0.2453, 0.1353, 0.6935], ["H", "2a", 0.2584, 0.5884, 0.825], ["H", "2a", 0.3025, 0.2194, 0.9768], ["H", "2a", 0.341, 0.3985, 0.1359], ["H", "2a", 0.3876, 0.8186, 0.6348], ["H", "2a", 0.4383, 0.1375, 0.5198], ["H", "2a", 0.4445, 0.7186, 0.0478], ["N", "2a", 0.3367, 0.994, 0.1883], ["N", "2a", 0.4701, 0.7307, 0.3259]], "relaxed_in": "r²SCAN+rVV10", "starting_structure": "a measured one from the Crystallography Open Database"}, "values": {"refractive_index_at_long_wavelengths": 1.97, "electronic_permittivity": 3.87, "refractive_index_at_589_nm": 2.12, "refractive_index_at_589_nm_by_polarisation": {"at 28° from c": 1.87, "along b": 2.14, "at 30° from a": 2.32}, "birefringence_at_long_wavelengths": 0.356, "birefringence_at_589_nm": 0.449, "abbe_number": 6.3, "onset_of_direct_absorption_at_1_per_μm_eV": 3.06, "onset_above_band_gap_eV": 0.1, "onset_of_direct_absorption_at_10_per_μm_eV": 3.07, "direct_absorption_at_589_nm_per_μm": 0, "efficiency_of_an_ideal_solar_cell_0.5_μm_thick_by_direct_absorption_percent": 3.7}, "ground_state": {"method": "r²SCAN+rVV10", "program": "dft", "energy_above_hull_meV_per_atom": 302, "magnetic_order": "none"}, "notes_on_the_results": {"notes": ["Every transition is moved up by 0.65 eV, which makes the least direct gap 3.06 eV, as in HSE06. The band gap in HSE06 is 2.96 eV, and without phonons nothing is absorbed between the two.", "The transition across r²SCAN+rVV10's least direct gap, at a point near k = (0.5, 0.3, −0.5), is weak: its Kane energy 2|p|²/m is 0.13 eV, as a mean over polarisations. The first transition at that point whose mean Kane energy is 1 eV or more lies 0.05 eV higher. But absorption is strong just above that gap, so the transition across the least direct gap doesn't describe the edge.", "Up to 10 eV, the mean ε₂, smoothed by 0.1 eV, has 5 peaks, of which the lowest in energy and the most prominent are 5.1 at 3.3 eV, 4.4 at 4.5 eV, 3.3 at 5.9 eV and 2.1 at 8.1 eV.", "Sunlight (AM1.5G) offers 2.1 mA/cm² above the band gap of 2.96 eV, of which a film 500 nm thick on a mirror, with no reflection at its front, absorbs 1.5 by direct transitions. With only the radiative loss of a perfect absorber with that gap, a film's efficiency would be 3.7%.", "The remaining notes are on the crystal's structure and ground state.", "Its volume ends 5% smaller than in the measured structure from which it began. The calculation leaves out thermal and zero-point expansion."]}, "run_times": {"this_property": ["HSE06 single point with band energies (80 atoms, 12 k-points, bands at 7 k-points): 91 s on 32 vCPUs (Intel Xeon).", "r²SCAN+rVV10 single point with independent-particle optics (80 atoms, 24 k-points, 12-point k-mesh for the optics, 315 bands, k·p interpolation between the k-points): 66 s on 16 vCPUs (Intel Xeon).", "r²SCAN+rVV10 single point with independent-particle optics (80 atoms, 24 k-points, 1 k-point for the optics, 104 empty bands): 72 s on 16 vCPUs (Intel Xeon).", "Together these used 85 vCPU-minutes."]}}